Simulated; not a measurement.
{"formula": "SrLaCuSeS2", "space_group": "Cmcm", "property": "Bader charges", "method": {"name": "r²SCAN+rVV10, with Bader's analysis of the density", "program": "our DFT code", "known_error": "In our tests on over 100 crystals, our DFT code's and VASP's mean charges of an element differed by 0.01 e in the median, and by about 0.3 e at most, in perchlorates, where our DFT code's match a calculation with all the electrons."}, "notes": ["A Bader charge is not an oxidation state: in a salt it's usually smaller, and in an alloy it also counts how the atoms share the space.", "Our own script averages the atoms' charges, and gives any maximum of the density on a bond between two like atoms of a non-metal or metalloid to those atoms.", "The remaining notes are on the crystal's structure and ground state.", "r²SCAN+rVV10 puts Cu's and Ag's filled d levels too high, so such a compound's gap is typically 0.6 to 1.1 eV too narrow, and can close."], "structure": {"cell": {"a": 4.081, "b": 13.135, "c": 11.086}, "sites": [["Sr", "4c", 0, 0.2392, 0.25], ["La", "4a", 0, 0, 0], ["Cu", "4c", 0, 0.5286, 0.25], ["Se", "4c", 0, 0.9163, 0.25], ["S", "8f", 0, 0.3635, 0.5847]], "relaxed_in": "r²SCAN+rVV10", "starting_structure": "a calculated one from the Open Quantum Materials Database"}, "values": {"mean_charges_e": {"Sr": 1.54, "La": 1.86, "Cu": 0.33, "Se": -1.19, "S": -1.27}, "mean_basin_volumes_Å3": {"Sr": 19.5, "La": 20.8, "Cu": 14.3, "Se": 31.9, "S": 31.1}}, "ground_state": {"method": "r²SCAN+rVV10", "program": "our DFT code", "energy_above_hull_meV_per_atom": 46, "magnetic_order": "none"}, "run_times": {"this_property": ["Our DFT code, r²SCAN+rVV10 single point with Bader charges (12 atoms, 162 k-points): 39 s on 4 vCPUs (AMD EPYC)."]}}